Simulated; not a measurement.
{"formula": "C12H10F3N3O", "space_group": "P-1", "property": "effective masses", "method": {"name": "r²SCAN+rVV10 without spin–orbit coupling or phonons, as the bare bands' conductivity masses, averaged over each edge's carriers at 300 K", "program": "The DFT code and BoltzTraP2 26.3.1"}, "notes": ["A carrier's mass is the harmonic mean over directions.", "The distance to the next band is the least at one k-point, among the states within 0.1 eV of the edge.", "A density-of-states mass gives the effective density of states at 300 K, and can lie under the conductivity mass where a band isn't parabolic.", "Values are capped at 50 mₑ. A heavier mass is only rough, and the interpolation's noise can make it far too light.", "Coordinates of k are in the reciprocal axes of the conventional cell.", "The remaining notes are on the crystal's structure and ground state.", "In a crystal of molecules, the gap in r²SCAN+rVV10 was typically 35 to 45% narrower than by G₀W₀ in our tests."], "caution": "Some of these results are doubtful; see the notes after them.", "structure": {"cell": {"a": 6.674, "b": 8.368, "c": 11.253, "alpha": 110.96, "beta": 90.88, "gamma": 103.49}, "sites": [["C", "2i", 0.0106, 0.1964, 0.1338], ["C", "2i", 0.1999, 0.8998, 0.8649], ["C", "2i", 0.2254, 0.3529, 0.4591], ["C", "2i", 0.2358, 0.3261, 0.5737], ["C", "2i", 0.2457, 0.679, 0.1027], ["C", "2i", 0.248, 0.5224, 0.4583], ["C", "2i", 0.2633, 0.8309, 0.2283], ["C", "2i", 0.2709, 0.4736, 0.6863], ["C", "2i", 0.2835, 0.67, 0.5718], ["C", "2i", 0.2957, 0.4848, 0.8194], ["C", "2i", 0.2966, 0.6437, 0.6861], ["C", "2i", 0.3443, 0.7757, 0.8212], ["H", "2i", 0.0892, 0.6497, 0.0567], ["H", "2i", 0.2012, 0.2417, 0.3691], ["H", "2i", 0.2013, 0.9768, 0.8041], ["H", "2i", 0.2188, 0.1953, 0.5762], ["H", "2i", 0.2384, 0.5388, 0.3674], ["H", "2i", 0.2571, 0.995, 0.9619], ["H", "2i", 0.2639, 0.5639, 0.1222], ["H", "2i", 0.3028, 0.8011, 0.5695], ["H", "2i", 0.5025, 0.8598, 0.8374], ["H", "2i", 0.4696, 0.3029, 0.9622], ["O", "2i", 0.2882, 0.3664, 0.8608], ["N", "2i", 0.1768, 0.2734, 0.1305], ["N", "2i", 0.3299, 0.661, 0.8938], ["N", "2i", 0.3988, 0.7337, 0.0239], ["F", "2i", 0.1467, 0.7816, 0.3116], ["F", "2i", 0.2002, 0.9656, 0.2134], ["F", "2i", 0.4595, 0.8999, 0.286]], "relaxed_in": "r²SCAN+rVV10", "starting_structure": "a measured one from the Crystallography Open Database"}, "values": {"electron_mass_mₑ": 16, "electron_masses_by_direction_mₑ": {"at 2° from [101]": 6.3, "at 19° from the normal to the ac plane": 44, "at 30° from the normal to the bc plane": "over 50"}, "electron_density_of_states_mass_mₑ": 13, "effective_density_of_conduction_states_at_300_K_per_cm3": 1.2e+21, "conduction_bottom_at": "zone-boundary point k = (0, 0.5, 0)", "distance_to_the_next_conduction_band_eV": 0.03, "hole_mass_mₑ": 35, "hole_masses_by_direction_mₑ": {"at 17° from a": 20, "at 11° from [111]": 36, "at 11° from [01−1]": "over 50"}, "hole_density_of_states_mass_mₑ": 16, "effective_density_of_valence_states_at_300_K_per_cm3": 1.7e+21, "valence_top_at": "zone-boundary point k = (0.5, −0.5, 0.5)", "distance_to_the_next_valence_band_eV": 0.0}, "ground_state": {"method": "r²SCAN+rVV10", "program": "dft", "energy_above_hull_meV_per_atom": 321, "magnetic_order": "none"}, "notes_on_the_results": {"notes": ["The conduction band comes within 0.02 eV of its bottom at the zone-boundary point k = (0.5, −0.5, 0.5) too.", "Electrons, whose edge lies at the zone-boundary point k = (0, 0.5, 0): 6.26 mₑ at 2° from [101], 44.1 at 19° from the normal to the ac plane and 160 at 30° from the normal to the bc plane, with a harmonic mean of 15.9. Their band comes within 0.02 eV of that edge at the zone-boundary point k = (0.5, −0.5, 0.5), where the gap counts as direct. Their density-of-states mass, with all bands and valleys, is 13.2 mₑ. At the edge's own wavevector, the next band lies 0.16 eV higher. Among the states within 0.1 eV of the edge, that vertical distance falls to about 0.03 eV.", "Holes, whose edge lies at the zone-boundary point k = (0.5, −0.5, 0.5): 20.5 mₑ at 17° from a, 35.5 at 11° from [111] and 100 at 11° from [01−1], with a harmonic mean of 34.6. Their density-of-states mass, with all bands and valleys, is 16.5 mₑ. At the edge's own wavevector, the next band lies 0.33 eV lower. Among the states within 0.1 eV of the edge, that vertical distance falls to zero.", "HSE06 puts the valence top at zone-boundary point k = (0, 0.5, 0), so the holes' masses may differ from these.", "The remaining notes are on the crystal's structure and ground state.", "Its volume ends 6% smaller than in the measured structure from which it began. The calculation leaves out thermal and zero-point expansion."], "on_the_method": {"known_error": "We have no test on crystals of molecules or on bands as narrow as its electrons' and holes', whose masses depend strongly on the functional, and whose real carriers often hop as small polarons."}}, "run_times": {"this_property": ["r²SCAN+rVV10 single point with band energies, 5 runs (58 atoms, 18 k-points): from 13 s (bands at 1 k-point) to 66 s (bands at 320 k-points) on 16 vCPUs (Intel Xeon), summing to 3.8 min.", "BoltzTraP2, band interpolation and Boltzmann transport (58 atoms, 7 bands, 323 irreducible k-points): 3 s on 4 vCPUs (AMD EPYC).", "Together these used 61 vCPU-minutes."]}}